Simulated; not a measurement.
{"fragment": "CH3", "formula": "CH3", "covered_by": "Rh*, 32 in the cell, or 20.2 a nm²", "face": "MnP-type RhSi(011)", "about": "Part of a network of reactions for the thermal atomic layer deposition of RhSi on itself. The slab was cut from the crystal at rev-vdW-DF2's lattice (a = 5.570, b = 3.107, c = 6.393 Å), and is 7.0 Å thick, with its lowest 50% of atoms held and Si outermost. In rev-vdW-DF2 it had the lowest surface energy of 38 endings of 9 low-index faces that aren't polar, each in its smallest cell, at chemical potentials midway between those of the film's equilibria with its two neighbouring solids. In rev-vdW-DF2's tests of this slab with Cl, CO and an adatom, a finer k-mesh than the energies' moved an energy of adsorption by up to 0.02 eV (1.2%), and more held layers by 0.05 eV (3.8%), where the percentages are of those energies' mean size. The film is taken to be this form of the crystal, though it may grow in another, or be amorphous.", "method": "Plane-wave PAW DFT in our DFT code. rev-vdW-DF2 made the structures and vibrations, from starts that learned potentials proposed, and r²SCAN+rVV10, optB88-vdW and RPBE are single points on those structures. optB88-vdW is close kin to rev-vdW-DF2, so their agreement shows little. RPBE has no dispersion, so it binds large fragments too weakly, to the slab and to each other. A star marks what is adsorbed. Energies are electronic, with no zero-point energy unless they say so. PET-MAD ran with D3 dispersion. The slab is Rh48Si48, with its lowest 48 atoms held, in a cell of 1.58 nm² by 25 Å, with a dipole correction. Its k-mesh is 2×2 shifted for structures and 2×2 shifted for energies, which are extrapolated from a Gaussian smearing of 0.2 eV. Each energy had a search for lower electronic states. rev-vdW-DF2's also tested for a magnet, and the other methods have spin only where it found one. In a bond or a structure the slab's atoms are marked (s) and the layer's (l), and z is from the slab's highest atom under the layer alone. Atoms count as bonded within 1.22 times the sum of their covalent radii plus 0.1 Å, and hollows of different stacking aren't told apart. Wavenumbers are with the slab held still, so by the reduced mass the stretch of a bond to one of its atoms is too low, by up to about half where that atom is much the lighter. The layer is held still too, so the stretch of a heavy atom's bond to one of its light atoms can be several times too low. The layer serves as the surface. Its atoms stay near their places in the lowest arrangement found in which all touch the slab, and none of the slab's moves by over about 1.8 Å. Each energy is taken against that layer alone. Whatever the equation names is added to the whole layer. Whether such a layer would form, or last at a process's temperature, isn't tested here.", "the_layer_alone_in_rev-vdW-DF2": {"copies_by_their_bonds": {"Rh to 4 Rh and 2 Si": 8, "Rh to 1 Rh and 2 Si": 8, "Rh to 1 Si": 8, "Rh to 1 Rh and 1 Si": 8}, "contacts_of_bonding_length_between_copies": {"Rh–Rh": 96}, "it_rebuilds_the_face": "It moves atoms of the slab by up to about 0.8 Å."}, "known_errors": ["Against 9 binding energies of H, O and small molecules on Ru, Rh and Ir, derived from measurements, the mean absolute error was 0.33 eV (29% of the mean size) in rev-vdW-DF2, 0.49 (43%) in r²SCAN+rVV10, 0.33 (29%) in optB88-vdW and 0.29 (25%) in RPBE. In rev-vdW-DF2, all of them were too strong. RPBE's error is mostly that of NH₃ and two alkanes, which it binds too weakly or not at all. In rev-vdW-DF2, 7 differences between them of over 0.2 eV (0.61 on average) were 25% off, and 100% had the right sign. So rev-vdW-DF2 missed our pass mark (0.2 eV and 25%, with differences under 50% off and 85% right in sign). Trends between faces are barely tested. No measured case had a halogen, a precursor or a large ligand, or was on Mo or a compound.", "That check is of clean faces. Among spectators only two values were checked, water's binding among O on Ru and CO's barrier to burning among O on Rh (with 0.44 of a layer, against the measured 0.5), and the mean absolute error was 0.18 eV (20% of the mean size) in rev-vdW-DF2, 0.33 (37%) in r²SCAN+rVV10, 0.18 (21%) in optB88-vdW and 0.27 (30%) in RPBE. These are too few for a pass.", "A lower arrangement may exist. A fragment that is no step's reactant has seldom had such a start.", "Of 161 random states and tops on covered faces, a search twice as long from another seed found one lower by over 0.1 eV for 29 (18%), by 1.12 eV at most, and only a higher one for 25. It found one for 1 of the 2 that had none.", "In 14 random cases with no spin in the narrower cells, VASP's r²SCAN+rVV10 gave the saddles' heights over their two ends within 0.008 eV of this program's on average (1.0% of their mean size), and 0.04 eV at worst."], "search": "The learned potential PET-MAD relaxed 32 starts, and then 16 changes to the lowest. Another learned potential relaxed the lowest again, with more starts. DFT relaxed 5 of the proposed structures.", "reaction": "CH3(g) → CH3*", "its_energy_eV": {"covered": {"rev-vdW-DF2": -2.32, "r²SCAN+rVV10": -2.23, "optB88-vdW": -2.3, "RPBE": -1.95, "range": "0.37 eV, 17% of their mean size (0.09 eV without RPBE)", "signs": "agree"}, "clean": {"rev-vdW-DF2": -2.63, "r²SCAN+rVV10": -2.59, "optB88-vdW": -2.62, "RPBE": -2.25}}, "rise_from_the_clean_face_eV": {"rev-vdW-DF2": 0.32, "r²SCAN+rVV10": 0.35, "optB88-vdW": 0.33, "RPBE": 0.3, "range": "0.05 eV, 15% of their mean size (0.03 eV without RPBE)", "signs": "agree"}, "in_rev-vdW-DF2": {"bonded": "C to 1 Rh", "bonded_on_the_clean_face": "C to 1 Si", "bonds_to_the_slab_Å": {"C1–Rh(l)": [2.01]}, "own_bonds_Å": {"C1–H2": 1.1, "C1–H3": 1.1, "C1–H4": 1.1}, "bader_charge_e": -0.09, "bader_charges_e": {"C1": -0.17, "H2": 0.03, "H3": 0.03, "H4": 0.03}, "work_function_eV": {"the_layer_alone": 5.11, "with_it": 4.99}, "wavenumbers_cm-1": "46 66 82 494 596 616 1104 1353 1363 2913 3011 3029", "structure_Å": "C1 0.00 0.00 4.60; H2 0.93 0.49 4.93; H3 -0.89 0.57 4.92; H4 -0.04 -1.04 4.94; Rh(l) -0.07 0.02 2.59"}, "run_times": ["a search for a fragment's layers with the learned potential PET-MAD (132 atoms): 3,037 s on 16 vCPUs (AMD EPYC).", "anneals by molecular dynamics, and relaxations with a learned potential, and not DFT (128 atoms): 124 s on one shared H100.", "relaxations with a learned potential, and not DFT, 2 runs (128 to 132 atoms): 2 to 11 s each on one shared H100.", "rev-vdW-DF2 relaxation of a slab in our DFT code, 10 runs (128 to 132 atoms): 193 to 820 s each on 16 vCPUs (AMD EPYC, Intel Xeon).", "rev-vdW-DF2 single point on a slab in our DFT code, with a search for lower electronic states, 4 runs (128 to 132 atoms): 186 to 589 s each on 16 vCPUs (AMD EPYC, Intel Xeon).", "a search for a fragment's poses with the learned potential PET-MAD (132 atoms): 172 s on 16 vCPUs (AMD EPYC).", "r²SCAN+rVV10 single point on a slab in our DFT code, with a search for lower electronic states, 2 runs (128 to 132 atoms): 221 to 352 s each on 16 vCPUs (AMD EPYC, Intel Xeon).", "optB88-vdW single point on a slab in our DFT code, with a search for lower electronic states, 2 runs (128 to 132 atoms): 86 to 152 s each on 16 vCPUs (Intel Xeon).", "RPBE single point on a slab in our DFT code, with a search for lower electronic states, 2 runs (128 to 132 atoms): 64 to 82 s each on 16 vCPUs (AMD EPYC, Intel Xeon).", "rev-vdW-DF2 force constants of an adsorbate by finite differences in our DFT code (132 atoms): 2,362 s on 16 vCPUs (Intel Xeon)."]}